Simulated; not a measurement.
{"formula": "Cu2AgAu2Zn2", "space_group": "C2/m", "property": "optical response and colour of a metal", "method": {"name": "r²SCAN", "program": "dft", "known_error": "In our tests on 21 metals, its reflectance near 633 nm missed the measured one by 4 percentage points in the median, but by 19 to 28 in copper, TiN and AuAl₂, and in an earlier test by 38 in VN."}, "notes": ["The spectrum is that of independent particles, without local fields or spin–orbit coupling. The free electrons' damping isn't calculated, but taken as 0.1 eV. The transitions between bands are smeared by 0.1 eV, and their lifetimes, which would smooth peaks and dips, are left out.", "A reflectance is a flat surface's at normal incidence, and the colour is that of its mirror reflection in daylight. They and ε are means over polarisations. The film is free-standing and has that mean ε, and the sunlight is AM1.5G. The sphere is far smaller than the wavelength, and a value for a range is a mean over photon energy.", "r²SCAN puts the filled d bands of Cu and Au too high, so any transitions from them begin too low, in a true metal by some tenths of an eV.", "The lowest plasmon is taken as the first energy at which ε₁ rises through zero with an ε₂ under 2, or under 5 if that zero is sharp."], "structure": {"cell": {"a": 8.76, "b": 3.78, "c": 6.296, "beta": 96.86}, "sites": [["Cu", "4i", 0.1313, 0, 0.4302], ["Ag", "2a", 0, 0, 0], ["Au", "4i", 0.2814, 0, 0.8238], ["Zn", "4i", 0.425, 0, 0.3046]], "relaxed_in": "r²SCAN", "starting_structure": "a calculated one from the Alexandria database"}, "values": {"unscreened_plasma_energy_of_free_electrons_eV": 7.62, "least_unscreened_plasma_energy_over_polarisations_eV": 6.71, "polarisation_of_plasmon_and_onset": "in the direction in which the crystal conducts best", "lowest_plasmon_eV": null, "interband_onset_eV": null, "reflectance_percent": {"450 nm": 54, "550 nm": 75, "633 nm": 87, "650 nm": 88}, "permittivity_at_633_nm": {"ε1": -17, "ε2": 5.7}, "interband_ε2": {"0.5 eV": 103, "0.75 eV": 80, "1 eV": 35, "1.25 eV": 18, "1.5 eV": 9.8, "2 eV": 4.9, "3 eV": 7.9, "5 eV": 4.6}, "plasmonic_quality_−ε1/ε2_at_633_nm": 3.0, "colour_CIELAB": {"L*": 89, "a*": 2, "b*": 17, "C*": 17}, "sunlight_absorbed_by_an_opaque_piece_percent": 19, "daylight_through_a_10_nm_film_percent": 43, "width_of_hyperbolic_range_eV": 0.0, "absorption_of_a_small_sphere_in_water_um2_per_um3": {"400 to 700 nm": 25, "700 to 1350 nm": 1.2}, "mean_interband_ε2_from_800_to_2500_nm": 46}, "ground_state": {"method": "r²SCAN", "program": "dft", "energy_above_hull_meV_per_atom": 41, "magnetic_order": "none"}, "notes_on_the_results": {"notes": ["The free electrons' plasma energy is 7.62 eV (8.2 along a, 7.9 along b and 6.7 perpendicular to the ab plane). The plasmon is given for light polarised in the direction in which the crystal conducts best. That polarisation's ε₁ first rises through zero at 9.39 eV, but with an ε₂ of 2.4 that is too damped to count as a plasmon. With such a loss a zero counts only if its width is under a fifth of its energy, and this one's width is more than that energy. That polarisation has no plasmon up to 21 eV.", "Up to 8 eV, the mean ε₂ of the transitions between bands has a local peak of 7.9 at 3.1 eV. For light polarised in the direction in which the crystal conducts best, the ε₂ of the transitions between bands is already over 1 at 0.3 eV, the lowest energy that is looked at, so no onset is given.", "The absorption of a small sphere of it in water has no strong, clear peak between 0.5 and 5 eV, but rises to 101 μm² per μm³ by 5 eV. The sphere's plasmon needs ε₁ near −3.5 and a small ε₂."]}, "run_times": {"this_property": ["r²SCAN single point with independent-particle optics (7 atoms, 576 k-points, 94 bands, k·p interpolation between the k-points): 92 s on 4 vCPUs (AMD EPYC)."]}}